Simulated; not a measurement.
{"formula": "SrZnIn", "space_group": "P6_3/mmc", "property": "orbital make-up of the electronic states", "method": {"name": "r²SCAN, with Löwdin's projections of the states", "program": "our DFT code", "known_error": "In our tests on 61 crystals, our DFT code and VASP agreed within 0.05 eV on a centre and 1 point on a share nine times in ten, but another choice of orbitals often changes a share by 10 to 60% of itself, and typically moves a centre by 0.1 eV, or by 0.3 for an early metal's d and 0.7 for a metal's p."}, "notes": ["Our DFT code projects the states on free atoms' orbitals, made orthogonal by Löwdin's method, and our own script averages over energy, so counts and shares are approximate.", "A shell's centre is the mean energy of the middle 80% of its filled states, over all its element's atoms, and its marks are the means around their 10% and 90% points. Its count includes its share of the bonds, so a formally empty shell has one too.", "In our tests against measurement (in arXiv:1505.05245 and arXiv:2007.11150), r²SCAN put the d states of Zn and Cd 1.6 to 3.2 eV too high.", "Energies are from the Fermi level, and states are counted down to −17 eV. A shell may have gaps between its marks, so its centre is a mean and needn't be a level. Weight in a distant band can pull a mark far out, and the centre too.", "Densities of states are of both spins, and are converged to about 5%, except beside narrow peaks and in dips. Those at the Fermi level are averaged over about 0.1 eV, so beside a steep edge they take in its tail.", "The rest of the states lies in shells that aren't named, such as most elements' outer s, or in no orbital, as between the atoms. Most metals' empty p shells aren't projected on, so their neighbours' counts and shares take in part of that weight.", "The empty d shell of Sr is projected on for the shares, and not for the counts.", "The d shell of Sr is wide enough to take in part of the neighbours' states, so its weight at the Fermi level can be too high.", "These states are calculated without spin–orbit coupling, which would split In 5p."], "values": {"filled_shells": {"Zn 3d": {"electrons_per_atom": 10.0, "centre_eV": -7.23, "lower_mark_eV": -7.4, "upper_mark_eV": -7.1}, "In 5s": {"electrons_per_atom": 1.6, "centre_eV": -5.42, "lower_mark_eV": -7.4, "upper_mark_eV": -2.5}, "In 5p": {"electrons_per_atom": 3.3, "centre_eV": -1.5, "lower_mark_eV": -4.3, "upper_mark_eV": -0.3}}, "states_at_the_fermi_level_per_eV_per_atom": 0.51, "mean_states_per_eV_per_atom_in_ranges_from_the_fermi_level": {"−1.5 to 0 eV": 0.59, "−0.3 to 0 eV": 0.58, "0 to 0.3 eV": 0.54, "0 to 1.5 eV": 0.42}, "shares_at_the_fermi_level_percent": {"In 5p": 53, "Sr 4d": 35, "In 5s": 1, "Zn 3d": 1, "the rest": 10}, "states_at_the_fermi_level_per_eV_per_atom_of_its_element": {"Sr 4d": 0.54, "Zn 3d": 0.011, "In 5s": 0.013, "In 5p": 0.82}}, "structure": {"cell": {"a": 4.805, "c": 8.262}, "sites": [["Sr", "2a", 0, 0, 0], ["Zn", "2c", "1/3", "2/3", 0.25], ["In", "2d", "1/3", "2/3", 0.75]], "relaxed_in": "r²SCAN", "starting_structure": "a calculated one from the Alexandria database"}, "ground_state": {"method": "r²SCAN", "program": "our DFT code", "energy_above_hull_meV_per_atom": 30, "magnetic_order": "none"}, "notes_on_the_results": {"notes": ["Within 1.5 eV of the Fermi level the density of states, per eV and atom and averaged over about 0.1 eV, is highest (0.75) at −0.80 eV. It stays above half of that from −1.53 to +0.42 eV, which reaches beyond those 1.5 eV. Within 1.5 eV of the Fermi level it is lowest (0.22) at +0.70 eV.", "The remaining notes are on the crystal's structure and ground state.", "Another structure of this formula, one from OQMD in space group Pnma, lies 26 meV per atom below the crystal."]}, "run_times": {"this_property": ["Our DFT code, r²SCAN single point with density of states, 2 runs (6 atoms, 405 k-points, 2,048-point k-mesh for the density of states): 32 to 54 s each on 4 vCPUs (Intel Xeon).", "Of these, the runs added for the analysis of the shells (methods run: r²SCAN) used 2.1 vCPU-minutes.", "Of these, the runs added for the analysis of the Fermi level (methods run: r²SCAN) used 3.6 vCPU-minutes.", "A calculation may also rest on runs that weren't added for it."]}}